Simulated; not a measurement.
{"formula": "Sc5As4Se", "space_group": "Immm", "property": "surface energy and work function", "of": {"face": "(0 0 1)", "termination": "half a plane of ScSe, with As at 1.92 Å beneath it as cut"}, "method": {"name": "r²SCAN on a slab", "program": "dft", "known_error": "In our r²SCAN tests, work functions were 0.2 eV too low on average and up to 0.7 (37 faces of 16 crystals), and five elements' mean surface energies within 21% of measurement; compounds' are untested."}, "notes": ["The surface stress is rough: in our test on one face of a metal, it went from 0.8 to 1.9 N/m with the mesh and the thickness.", "The cut leaves half of one plane on each side, and a face that ends in a whole plane can have very different values.", "The cut breaks 9.5 Sc–As (2.72 Å) and 9.5 Sc–Se (2.81 Å) bonds per nm², for the two new faces together.", "The slab is bare and stoichiometric. A learned potential (PET-OMat) chose its cut and starting positions, from which r²SCAN relaxed it. A reconstruction may have been missed, and no other thickness was tried."], "structure": {"cell": {"a": 3.871, "b": 5.467, "c": 19.35}, "sites": [["Sc", "2a", 0, 0, 0], ["Sc", "4i", 0, 0, 0.1993], ["Sc", "4i", 0, 0, 0.395], ["As", "4j", 0.5, 0, 0.0991], ["As", "4j", 0.5, 0, 0.2995], ["Se", "2d", 0.5, 0, 0.5]], "relaxed_in": "r²SCAN", "starting_structure": "a calculated one from the Alexandria database", "slab": {"atoms": 40, "thickness_A": 19.4, "surface_cell": {"a": 5.47, "b": 7.74, "gamma": 90.0}}}, "values": {"surface_energy_J_per_m2": 0.96, "work_function_eV": 3.12, "tensile_surface_stress_averaged_over_directions_N_per_m": 0.8, "outer_atoms_move_out_from_slab_middle_A": {"Sc": -0.35, "Se": 0.04}}, "ground_state": {"method": "r²SCAN", "program": "dft", "energy_above_hull_meV_per_atom": 3, "magnetic_order": "none"}, "run_times": {"this_property": ["The learned potential PET-OMat, first guess at the structure, which DFT may not use (10 atoms): 10 s on 4 vCPUs (AMD EPYC).", "The learned potential PET-OMat, screening and relaxations of candidate slabs, 3 runs (at most 112 atoms): from 48 s (1 face) to 3.2 min (14 faces) on 16 vCPUs (AMD EPYC), summing to 5.0 min.", "r²SCAN relaxation in a fixed cell, 4 runs (cell with vacuum): from 35 s (40 atoms, 35 k-points, 4 steps) to 1.8 min (60 atoms, 20 k-points, 4 steps) on 16 vCPUs (AMD EPYC), summing to 4.6 min.", "r²SCAN single point, 8 runs: from 27 s (10 atoms, 1,008 k-points) to 2.5 min (60 atoms, 42 k-points, cell with vacuum) on 16 vCPUs (AMD EPYC), summing to 9.3 min.", "Together these used 5.0 vCPU-hours.", "These runs were for 4 cuts of its faces together."]}}